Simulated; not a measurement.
{"formula": "Ag2SnTe2Se", "space_group": "Cmc2_1", "property": "point defect", "of": {"defect": "Te vacancy"}, "method": {"name": "DD-RSH-CAM supercell at one k-point, with the atoms held where r²SCAN+rVV10 left them after a search in PBEsol, and corrected for its size", "program": "VASP 6.6.1, with our DFT code for the band gap and the permittivities, and pydefect 0.10.1 for the correction", "known_error": "Seven anion vacancies' levels were 0.2 eV from measured ones on average."}, "notes": ["Those differ slightly, which adds to the error of any difference between the runs, and can by itself fail a check.", "The remaining notes are on the crystal's structure and ground state.", "The ground state's two gaps alone don't show whether spin–orbit coupling has inverted the bands.", "r²SCAN+rVV10 puts Cu's and Ag's filled d levels too high, so such a compound's gap is typically 0.6 to 1.1 eV too narrow, and can close."], "caution": "Some of these results are doubtful; see the notes after them.", "structure": {"cell": {"a": 13.449, "b": 7.629, "c": 7.246}, "sites": [["Ag", "8b", 0.1559, 0.1683, 0], ["Sn", "4a", 0, 0.3402, 0.494], ["Te", "8b", 0.1681, 0.1746, 0.379], ["Se", "4a", 0, 0.3385, 0.8631]], "relaxed_in": "r²SCAN+rVV10", "starting_structure": "a calculated one from the Alexandria database"}, "values": {"host_band_gap_eV": 0.67, "stable_charges": [0], "further_charges_may_be_stable": true, "transition_levels": []}, "ground_state": {"method": "r²SCAN+rVV10", "program": "our DFT code", "energy_above_hull_meV_per_atom": 58, "magnetic_order": "none"}, "notes_on_the_results": {"notes": ["Charges from +2 to 0 were calculated, in a supercell of 48 atoms whose images lie 10.5 Å apart. There, at one mean-value k-point, away from Γ, VASP relaxed six defect structures with PBEsol, and then, with r²SCAN+rVV10, the best at each charge that the defect held. A relaxation stops, often at its first step in the second functional, once it is predicted to gain under 4 meV more in the first or 8 meV in the second, and that gain is counted. One that runs out of steps may have up to 50 meV left. The size correction (after Kumagai and Oba) uses a static permittivity of 12.0 to 14.3 by axis, from our DFT code's perturbation theory with r²SCAN. That functional gives this crystal a direct gap of only 0.20 eV, so the permittivity is a rough one, from a coarse k-mesh that avoids the points of high symmetry.", "VASP then ran DD-RSH-CAM on one of the defect's structures and on the perfect cell, with the atoms held. Those are the states that were stable in r²SCAN or might become so, and the hybrid hasn't tested any other charge. The valence-band top is the perfect cell's highest level, moved by r²SCAN's step from its k-point to the true top, and the gap of 0.7 eV is DD-RSH-CAM's by our DFT code. These values leave out spin–orbit coupling, which narrows the ground state's gap by 0.09 eV. DD-RSH-CAM's share of exact exchange falls from 100% at short range to 8% at long range, which is the inverse of the crystal's electronic permittivity, and is half way between at 0.4 Å.", "The defect is neutral at every Fermi level, with no level found in the gap. No positive state was found to be stable in the gap. No negative state was found to be stable in the gap.", "Counting from the valence-band top, the study from r²SCAN+rVV10's energies, in HSE06's gap of 0.5 eV, has no level in the gap.", "At a charge of 0, its nearest Sn (at first 2.72 Å away) moves about 0.65 Å inwards, and its 3 nearest Ag (at first 2.75 to 2.79 Å away) move about 0.7 Å outwards.", "No run was made at a negative charge, since the search stops where PBEsol shows no level of the defect's own for more electrons, so such a state isn't ruled out."]}, "run_times": {"this_property": ["Our DFT code, r²SCAN DFPT permittivity and Born charges with their ground state (12 atoms, 5×5×5 k-mesh, 576-point k-mesh for the density and further k-points of its own for the field's response): 3.0 min on 16 vCPUs (AMD EPYC).", "Our DFT code, RPA@r²SCAN dielectric matrix at one q-point with its ground state (12 atoms, 2 k-points, 1,551 empty bands, 150 eV screening cutoff): 53 s on 16 vCPUs (AMD EPYC).", "Our DFT code, DD-RSH-CAM single point, 2 runs (12 atoms, 48 k-points): 4.8 to 6.0 min each on 16 vCPUs (AMD EPYC).", "Our DFT code, DD-RSH-CAM's screened stand-in single point with band energies, 2 runs (12 atoms, 48 k-points): 4.7 min (bands at 2 k-points) and 6.0 min (bands at 4 k-points) on 16 vCPUs (AMD EPYC).", "Our DFT code, r²SCAN single point, 2 runs (12 atoms): 32 s (36 k-points) and 43 s (5×5×5 k-mesh) on 4 vCPUs (Intel Xeon).", "Our DFT code, r²SCAN single point with band energies, 2 runs (12 atoms, 72 k-points): 37 s (bands at 11 k-points) and 3.5 min (bands at 76 k-points) on 4 vCPUs.", "Our DFT code, HSE06 single point with band energies, 2 runs (12 atoms, 48 k-points): 4.6 min (bands at 2 k-points) and 5.1 min (bands at 4 k-points) on 16 vCPUs (AMD EPYC).", "Our DFT code, HSE06 single point (12 atoms, 48 k-points): 3.4 min on 16 vCPUs (AMD EPYC).", "Our DFT code, r²SCAN single point with band energies (12 atoms, 64 k-points, bands at 4 k-points): 21 s on 4 vCPUs (AMD EPYC).", "Our DFT code, r²SCAN DFPT permittivity and Born charges with their ground state (12 atoms, 3×3×3 k-mesh): 3.4 min on 16 vCPUs (AMD EPYC).", "Our DFT code, r²SCAN DFPT Γ-point phonons with their ground state (12 atoms, 3×3×3 k-mesh): 40 min on 16 vCPUs (AMD EPYC).", "pydefect, finite-size charge corrections, 3 runs: 2 to 3 s each on 4 vCPUs (AMD EPYC), summing to 7 s.", "Its runs, timed or not, include those on the perfect crystal, and the semilocal search for the defect's structures."]}}